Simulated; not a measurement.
{"property": "core-level binding energies and their shifts (XPS)", "surface": "bare Ir(111)", "species": "W(CO)6 (hexacarbonyltungsten), after a reaction on the surface. It is split into C4O4W (bonded to the surface's Ir) and 2 × CO (bonded to the surface's Ir). Within the adsorbate 2 W–C bonds opened.", "structure_from": "r²SCAN+rVV10 in our DFT code relaxed it, after a search with a learned potential. That search was for the whole adsorbate and met this product on the way, so other products may lie lower, and the barrier to it wasn't calculated. In that functional it lies at -4.63 eV from the clean slab and the free adsorbate.", "series": ["Core levels of the products of the adsorption of the metal carbonyls on bare Ir(111), changing the metal", "Core levels of the products of the adsorption of compounds of W on bare Ir(111), changing the ligands", "Core levels of the products of the adsorption of W(CO)6 on the close-packed faces of bare metals, changing the metal"], "slab": "The slab was cut from the bulk crystal, with 4 atomic layers. The lowest 2 are held at the bulk's places. Here its cell has 64 Ir, W, 6 C and 6 O in all, on 1.02 nm², which makes 0.98 of the added species per nm².", "definition": "A binding energy is the energy that takes one electron out of that atom's core shell, with the other electrons relaxed and the nuclei held, as in the main line of an X-ray photoelectron spectrum (XPS). It counts from the Fermi level. For a shift from a gas, the clean face's work function is added. A shift is this line less the other, so that a positive one is a higher binding energy. Its initial-state part is the change in the depth of the shell's Kohn–Sham level without a hole, and its final-state part is the rest, which is negative where the hole is better screened. Satellites, multiplets and vibrations are left out.", "method": "Plane-wave PAW DFT in VASP 6.6.1, in r²SCAN, RPBE and PBEsol, all on that one structure, with a cutoff of 450 eV, real-space projectors, Gaussian smearing of 0.15 eV, a shifted 3×3 mesh, and the Coulomb kernel cut off across the vacuum. The PAW files are Ir, W_sv_GW, C and O. Each energy is the difference of two self-consistent total energies, with and without the hole (ΔSCF). The hole is spherical and has no spin, and the rest of the core is frozen. The runs have no spin. The electron goes to the Fermi level. Our own classical correction, for a charge and its mirror image with the calculated dipole, takes out the repulsion of the hole's periodic images. Charges are Bader's, from critic2, and count the hole's own. They're only a rough guide to a shift, since a hole makes its atom's basin swell, and the border between two atoms of one element moves easily. So a species' gain of Bader electrons overstates what the hole draws from the slab, most of all where its atom is bonded to the surface. A bond here is a distance within about 0.4 Å of the sum of two covalent radii.", "scale": "The calculation gives only differences, so each functional is made to match one measured line of each element, which no shift depends on: W 4f7/2 at 31.4 eV from the Fermi level in tungsten (as given by the X-Ray Data Booklet); C 1s at 290.84 eV in CH4 gas (as given by Wang and Chong, 2025); O 1s at 539.9 eV in H2O gas (as given by Ozaki et al., 2016); Ir 4f7/2 at 60.8 eV from the Fermi level in iridium (as given by the X-Ray Data Booklet).", "known_errors": "Our lab check was on faces of metals, clean and with atoms or small molecules. r²SCAN missed 19 measured shifts of the substrate's own top atoms by 0.07 eV on average, or 20% of their mean size (RPBE by 0.06 eV and PBEsol by 0.06 eV), and by 0.1 at most, and had the right sign in 15 of the 15 of 0.2 eV or more. It missed 34 binding energies by 0.20 eV on average, or 0.05% (RPBE by 0.26 eV and PBEsol by 0.27 eV), and by 0.7 at most. In a change of those from one species or surface to another it missed by 0.29 eV, or 23% of the changes' mean size. That met our own marks. It had no case like this one, with such a species on this sort of substrate, so these values' errors may be larger. A transition metal's own line in a compound is less sure: r²SCAN missed 6 measured shifts of Ti, Cr, Fe and Co between gases by 0.45 eV on average, or 18% (HSE06 by 0.30 eV). The scale of W is set in a metallic crystal, and carries over to other materials less well. On such scales r²SCAN's binding energies of gases were off from measurements by -0.1 to +0.1 eV for Sn, -1.2 to -0.3 eV for Ti, -1.1 to -0.3 eV for Cr, +0.3 to +0.4 eV for Fe and +0.2 to +0.9 eV for Co (at most 0.3%), and no other element was tested. A distance between such a line and another element's has that error too, and shifts between like compounds should be surer. On the molecules by which we chose the PAW files, r²SCAN's shifts differed on average from those of all-electron PySCF, whose whole core relaxes, by 0.07 eV for W (1%; 4 molecules; 0.03 eV in the final-state part alone), 0.05 eV for C (1%; 10 molecules; 0.03 eV in the final-state part alone) and 0.03 eV for O (2%; 8 molecules; 0.05 eV in the final-state part alone). No all-electron calculation has tested the frozen core of Ir. In tests on Al, Cu or Ru, a line moved by 0.02 eV on average and 0.07 at most with the holes twice as far apart, at the same coverage (6 holes, in PBEsol); by 0.01 eV on average and 0.02 at most with a finer k-mesh (6 holes, in PBEsol); by 0.04 eV on average and 0.14 at most with a cutoff of 600 eV and exact projectors (6 holes, in r²SCAN). At the top of a tall species the holes' distance moved one by 0.11 eV. No thicker slab of a metal was tested. No shift of a surface species from a free molecule was checked against measurements, and such a one also has the error of the face's vacuum level. The lines are for this coverage, and include the field of the species in the other cells. In three PBEsol tests outside metals, a quarter of the coverage moved a line by 0.14 to 0.37 eV, or 14 to 27% of the species' change to the vacuum level. A line also depends on its structure: bonds 0.02 Å shorter moved one molecule's Hf 4f by 0.22 eV.", "substrate": {"about": "Its own lines are of a hole in a supercell of 64 atoms of the bulk crystal, at the slab's calculated lattice. The scales' crystals have lattices of their own, so even a pure metal's line can differ a little from the one that sets its scale.", "binding_energy_eV": {"Ir 4f7/2": {"r²SCAN": 60.81, "RPBE": 60.81, "PBEsol": 60.81}}, "clean_face's_work_function_eV": {"r²SCAN": 5.56, "RPBE": 5.35, "PBEsol": 5.64}, "work_function_with_the_species_in_r²SCAN_eV": 5.81}, "lines": [{"line": "W 4f7/2", "atom": "W1", "which_is": "W in C4O4W, bonded to 4 C, and to 3 Ir of the surface", "atoms_like_it_with_itself": 1, "bond_lengths_ang": {"C": [1.98, 2.01, 2.02, 2.21], "surface Ir": [2.66, 2.67, 2.7]}, "height_over_the_clean_face's_outermost_heavy_atom_ang": 2.2, "binding_energy_eV": {"r²SCAN": 30.99, "RPBE": 31.0, "PBEsol": null}, "why_null": {"PBEsol": "Its electrons didn't reach self-consistency."}, "in_r²SCAN": {"bader_charge_without_and_with_the_hole_e": [1.46, 1.05], "species'_gain_of_bader_electrons_with_the_hole": 1.09, "correction_for_the_hole's_images_already_included_eV": 0.0}}, {"line": "C 1s", "atom": "C2", "which_is": "C in CO, bonded to O, and to Ir of the surface", "atoms_like_it_with_itself": 2, "bond_lengths_ang": {"O": [1.15], "surface Ir": [1.84]}, "height_over_the_clean_face's_outermost_heavy_atom_ang": 2.0, "binding_energy_eV": {"r²SCAN": 286.12, "RPBE": 285.93, "PBEsol": null}, "why_null": {"PBEsol": "Its electrons didn't reach self-consistency."}, "in_r²SCAN": {"bader_charge_without_and_with_the_hole_e": [1.01, 0.29], "species'_gain_of_bader_electrons_with_the_hole": 1.14, "range_of_the_like_atoms'_initial-state_shifts_from_this_one_eV": [0.0, 0.06], "correction_for_the_hole's_images_already_included_eV": 0.0}}, {"line": "O 1s", "atom": "O3", "which_is": "O in C4O4W, bonded to C", "atoms_like_it_with_itself": 1, "bond_lengths_ang": {"C": [1.18]}, "height_over_the_clean_face's_outermost_heavy_atom_ang": 2.9, "binding_energy_eV": {"r²SCAN": 530.74, "RPBE": 530.74, "PBEsol": null}, "why_null": {"PBEsol": "Its electrons didn't reach self-consistency."}, "in_r²SCAN": {"bader_charge_without_and_with_the_hole_e": [-1.12, -0.74], "species'_gain_of_bader_electrons_with_the_hole": 0.9, "correction_for_the_hole's_images_already_included_eV": 0.0}}, {"line": "O 1s", "atom": "O4", "which_is": "O in C4O4W, bonded to C", "atoms_like_it_with_itself": 3, "bond_lengths_ang": {"C": [1.15]}, "height_over_the_clean_face's_outermost_heavy_atom_ang": 3.4, "binding_energy_eV": {"r²SCAN": 531.71, "RPBE": 531.67, "PBEsol": null}, "why_null": {"PBEsol": "Its electrons didn't reach self-consistency."}, "in_r²SCAN": {"bader_charge_without_and_with_the_hole_e": [-1.12, -0.73], "species'_gain_of_bader_electrons_with_the_hole": 0.89, "range_of_the_like_atoms'_initial-state_shifts_from_this_one_eV": [-0.24, 0.26], "correction_for_the_hole's_images_already_included_eV": -0.01}}, {"line": "C 1s", "atom": "C5", "which_is": "C in C4O4W, bonded to O and W, and to Ir of the surface", "atoms_like_it_with_itself": 1, "bond_lengths_ang": {"O": [1.18], "W": [2.21], "surface Ir": [1.99]}, "height_over_the_clean_face's_outermost_heavy_atom_ang": 2.2, "binding_energy_eV": {"r²SCAN": 285.42, "RPBE": 285.33, "PBEsol": null}, "why_null": {"PBEsol": "Its electrons didn't reach self-consistency."}, "in_r²SCAN": {"bader_charge_without_and_with_the_hole_e": [0.73, 0.06], "species'_gain_of_bader_electrons_with_the_hole": 1.06, "correction_for_the_hole's_images_already_included_eV": 0.0}}, {"line": "C 1s", "atom": "C6", "which_is": "C in C4O4W, bonded to O and W", "atoms_like_it_with_itself": 3, "bond_lengths_ang": {"O": [1.15], "W": [2.01]}, "height_over_the_clean_face's_outermost_heavy_atom_ang": 2.9, "binding_energy_eV": {"r²SCAN": 285.45, "RPBE": 285.3, "PBEsol": null}, "why_null": {"PBEsol": "Its electrons didn't reach self-consistency."}, "in_r²SCAN": {"bader_charge_without_and_with_the_hole_e": [0.83, 0.16], "species'_gain_of_bader_electrons_with_the_hole": 0.94, "range_of_the_like_atoms'_initial-state_shifts_from_this_one_eV": [-0.08, 0.09], "correction_for_the_hole's_images_already_included_eV": 0.0}}, {"line": "O 1s", "atom": "O7", "which_is": "O in CO, bonded to C", "atoms_like_it_with_itself": 2, "bond_lengths_ang": {"C": [1.15]}, "height_over_the_clean_face's_outermost_heavy_atom_ang": 3.2, "binding_energy_eV": {"r²SCAN": 532.07, "RPBE": 532.02, "PBEsol": null}, "why_null": {"PBEsol": "Its electrons didn't reach self-consistency."}, "in_r²SCAN": {"bader_charge_without_and_with_the_hole_e": [-1.11, -0.7], "species'_gain_of_bader_electrons_with_the_hole": 1.0, "range_of_the_like_atoms'_initial-state_shifts_from_this_one_eV": [0.0, 0.06], "correction_for_the_hole's_images_already_included_eV": -0.01}}, {"line": "Ir 4f7/2", "atom": "Ir8", "which_is": "surface Ir bonded to 9 Ir, and to C and W of the species", "atoms_like_it_with_itself": 1, "bond_lengths_ang": {"Ir": "2.71 to 2.86", "species C": [1.99], "species W": [2.7]}, "height_over_the_clean_face's_outermost_heavy_atom_ang": 0.2, "binding_energy_eV": {"r²SCAN": 60.75, "RPBE": 60.74, "PBEsol": null}, "why_null": {"PBEsol": "Its electrons didn't reach self-consistency."}, "shifts": [{"from": "the substrate's own line", "eV": {"r²SCAN": -0.06, "RPBE": -0.07}, "initial-state_part_in_r²SCAN_eV": -0.27, "final-state_part_in_r²SCAN_eV": 0.21}], "in_r²SCAN": {"bader_charge_without_and_with_the_hole_e": [-0.05, -0.2], "correction_for_the_hole's_images_already_included_eV": 0.0}}, {"line": "Ir 4f7/2", "atom": "Ir9", "which_is": "surface Ir bonded to 9 Ir, and to C of the species", "atoms_like_it_with_itself": 2, "bond_lengths_ang": {"Ir": "2.70 to 2.85", "species C": [1.83]}, "height_over_the_clean_face's_outermost_heavy_atom_ang": 0.2, "binding_energy_eV": {"r²SCAN": 61.01, "RPBE": 60.97, "PBEsol": null}, "why_null": {"PBEsol": "Its electrons didn't reach self-consistency."}, "shifts": [{"from": "the substrate's own line", "eV": {"r²SCAN": 0.2, "RPBE": 0.16}, "initial-state_part_in_r²SCAN_eV": -0.12, "final-state_part_in_r²SCAN_eV": 0.32}], "in_r²SCAN": {"bader_charge_without_and_with_the_hole_e": [0.1, -0.06], "correction_for_the_hole's_images_already_included_eV": 0.0}}, {"line": "Ir 4f7/2", "atom": "Ir10", "which_is": "surface Ir bonded to 9 Ir, and to W of the species", "atoms_like_it_with_itself": 2, "bond_lengths_ang": {"Ir": "2.69 to 2.81", "species W": [2.66]}, "height_over_the_clean_face's_outermost_heavy_atom_ang": 0.0, "binding_energy_eV": {"r²SCAN": 60.36, "RPBE": 60.37, "PBEsol": null}, "why_null": {"PBEsol": "Its electrons didn't reach self-consistency."}, "shifts": [{"from": "the substrate's own line", "eV": {"r²SCAN": -0.45, "RPBE": -0.44}, "initial-state_part_in_r²SCAN_eV": -0.48, "final-state_part_in_r²SCAN_eV": 0.03}], "in_r²SCAN": {"bader_charge_without_and_with_the_hole_e": [-0.21, -0.35], "range_of_the_like_atoms'_initial-state_shifts_from_this_one_eV": [0.0, 0.16], "correction_for_the_hole's_images_already_included_eV": 0.0}}], "agreement_of_the_functionals": {"shifts_whose_sign_they_agree_on": 2, "shifts_whose_sign_they_disagree_on": 0, "other_shifts_within_0.1_eV_of_zero_in_one_or_more": 1, "their_mean_span": "0.02 eV, or 8% of the shifts' mean size"}, "clean_face's_top_atoms'_binding_energies_in_r²SCAN_eV": ["Ir bonded to 9 Ir, 0.0 Å deep: 60.34", "Ir bonded to 12 Ir, 2.2 Å deep: 60.96"], "structure": {"about": "In Å, with z along the outward normal. The atoms with lines are numbered, and the rest of the species and the slab's nearest atoms follow.", "cell_ang": [[10.844, 0.0, 0.0], [-5.422, 9.391, 0.0], [0.0, 0.0, 22.0]], "atoms": ["W1 0.00 0.00 0.00", "C2 -2.77 3.37 -0.22", "O3 2.84 1.38 0.62", "O4 -2.91 0.38 1.14", "C5 1.99 0.97 -0.07", "C6 -1.87 0.22 0.70", "O7 -2.89 3.45 0.92", "Ir8 1.57 0.88 -2.01", "Ir9 0.20 3.30 -2.01", "Ir10 -1.20 0.87 -2.20", "C 0.48 0.34 1.93", "O 0.79 0.55 3.01", "C 0.30 3.55 -0.20", "O 0.35 3.72 0.94", "C 0.01 -1.89 0.60", "O 0.04 -2.97 0.99", "Ir -2.58 3.25 -2.05", "Ir 0.18 -1.48 -2.22", "Ir -1.17 -0.65 -4.42", "Ir 0.17 1.69 -4.37", "Ir -2.55 -1.46 -2.25", "Ir -3.90 0.88 -2.27", "Ir 1.55 5.63 -2.27", "Ir -2.53 1.70 -4.42", "Ir 2.92 -1.46 -2.26", "Ir 4.27 0.89 -2.27", "Ir -1.18 5.64 -2.27", "Ir 2.92 3.26 -2.27", "Ir 1.52 4.01 -4.42", "Ir 2.86 1.67 -4.42", "Ir -1.18 4.01 -4.40", "Ir 1.52 -0.66 -4.41", "Ir 5.56 3.25 -2.27", "Ir 1.51 -3.78 -2.27", "Ir 4.24 5.60 -2.27"]}, "run_times": ["the ground state of a slab in VASP, in PBEsol and then RPBE and then r²SCAN (77 atoms): 3,167 s on 16 vCPUs (Intel Xeon).", "a core hole of a slab in VASP, in PBEsol and then RPBE and then r²SCAN, 10 runs (77 atoms): 2,357 to 3,357 s each on 16 vCPUs (AMD EPYC)."]}